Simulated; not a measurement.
{"formula": "Ba2Sr3CaMg2Si4O16", "space_group": "Pm", "property": "large polarons", "method": {"name": "r²SCAN, by Fröhlich's model and Feynman's solution of it, from the band masses, the Born charges and the vibrations at Γ", "program": "dft", "known_error": "In our tests on six simple semiconductors and halides, the electrons' coupling lay within 20% of the value that follows from measurements in five (listed by Devreese, arXiv:cond-mat/0004497) and was half of it in CuCl (whose measured phonon we took from memory), and holes, edges of d or f bands and compounds of Pb, Bi or Po weren't tested."}, "notes": ["But for a few atoms, the crystal's cell is nearly 2 copies of a smaller one. The smaller cell's bands and phonon branches are folded into this one's zone, so a gap may be direct, or a state or mode lie at Γ, only by that folding.", "Masses are in electron masses, at the polar phonons' energy from each band edge, and α is the Fröhlich coupling. The model leaves out short-range forces, which can trap a carrier whatever its α.", "The remaining notes are on the crystal's structure and ground state.", "The gap in r²SCAN is typically 20 to 30% too narrow, by our tests."], "caution": "Some of these results are doubtful; see the notes after them.", "values": {"electron_frohlich_coupling": null, "electron_polaron_binding_meV": null, "electron_polaron_mass_m_e": null, "hole_frohlich_coupling": null, "hole_polaron_binding_meV": null, "hole_polaron_mass_m_e": null, "mean_longitudinal_polar_phonon_meV": null}, "structure": {"cell": {"a": 6.969, "b": 5.479, "c": 9.485, "beta": 90}, "sites": [["Ba", "1a", 0, 0, 0], ["Ba", "1b", 0.0003, 0.5, 0.5001], ["Sr", "1a", 0.3411, 0, 0.668], ["Sr", "1a", 0.6612, 0, 0.3333], ["Sr", "1b", 0.341, 0.5, 0.1655], ["Ca", "1b", 0.6681, 0.5, 0.8341], ["Mg", "1a", 0.5004, 0, 0.9987], ["Mg", "1b", 0.5005, 0.5, 0.5017], ["Si", "1a", 0.23, 0, 0.3336], ["Si", "1a", 0.7723, 0, 0.669], ["Si", "1b", 0.2262, 0.5, 0.8332], ["Si", "1b", 0.7723, 0.5, 0.1644], ["O", "1a", 0.0004, 0, 0.3333], ["O", "1a", 0.0016, 0, 0.6675], ["O", "1a", 0.3249, 0, 0.1752], ["O", "1a", 0.6782, 0, 0.8271], ["O", "1b", 0.0016, 0.5, 0.1659], ["O", "1b", 0.3205, 0.5, 0.6749], ["O", "1b", 0.6776, 0.5, 0.3234], ["O", "1b", 0.9941, 0.5, 0.8336], ["O", "2c", 0.3216, 0.2628, 0.9121], ["O", "2c", 0.3242, 0.2375, 0.413], ["O", "2c", 0.6777, 0.2395, 0.5912], ["O", "2c", 0.6781, 0.2641, 0.0836]], "relaxed_in": "r²SCAN", "starting_structure": "a calculated one from the Alexandria database"}, "ground_state": {"method": "r²SCAN", "program": "dft", "energy_above_hull_meV_per_atom": 7, "magnetic_order": "none"}, "notes_on_the_results": {"notes": ["A vibration at Γ is imaginary, at 80i cm⁻¹, so the crystal would distort. That vibration's kinetic energy is 94% O.", "ε∞ is 3.15. What follows is for the undistorted crystal, and leaves out any vibration that stays imaginary with the long wave's own field. By the others, 1/ε∞ − 1/ε₀, as a mean over directions, is 0.260. The longitudinal polar modes that screen most lie between 22 and 126 meV. One mean stands for them only roughly. Of all this, only ε∞ counts as a value.", "Electrons: the conductivity mass is 0.43, and α uses ⟨√m⟩² = 0.43. Summed over the polar modes, α is 3.00, and with a mean phonon of 49 meV the length √(ħ/2mω) is 13.4 Å. The polaron is bound by 154 meV, and its mass is 0.81. None of these numbers for the electrons counts as a value, since the crystal would distort.", "Holes: the conductivity mass is 2.2, and α uses ⟨√m⟩² = 4.2. Summed over the polar modes, α is 9.66, and with a mean phonon of 48 meV the length √(ħ/2mω) is 4.3 Å. The polaron is bound by 618 meV, and its mass is 470. With the band's anisotropy, the coupling is taken to add to the polaron's mass as α = 11.35 would in a round band. By direction and band, the masses run from about 1.4 to 18 or more, so one mass stands for them only roughly. The polaron's binding and mass are unsure, since so strongly coupled a carrier may well trap itself and hop, which a large polaron's model doesn't describe. None of these numbers for the holes counts as a value, since the crystal would distort, and since in r²SCAN another valley, or a flat stretch of the band, lies within 0.05 eV of their edge, and the model leaves that out."]}, "run_times": {"this_property": ["r²SCAN DFPT Γ-point phonons, permittivity and Born charges with their ground state (28 atoms, 32 k-points, further k-points of its own for the field's response): 2.1 min on 16 vCPUs (Intel Xeon).", "r²SCAN single point with band energies, 5 runs (28 atoms, 32 k-points): from 14 s (bands at 11 k-points) to 58 s (bands at 196 k-points) on 16 vCPUs (Intel Xeon), summing to 2.9 min.", "Together these used 80 vCPU-minutes."]}}